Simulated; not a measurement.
{"formula": "Zr2CoRu5B2", "space_group": "P4/mbm", "property": "Bader charges", "method": {"name": "r²SCAN, with Bader's analysis of the density", "program": "our DFT code", "known_error": "In our tests on over 100 crystals, our DFT code's and VASP's mean charges of an element differed by 0.01 e in the median, and by about 0.3 e at most, in perchlorates, where our DFT code's match a calculation with all the electrons."}, "notes": ["Sites are numbered by element in the order of the structure's list, and are given only where an element's atoms differ by 0.05 e or more.", "A Bader charge is not an oxidation state: in a salt it's usually smaller, and in an alloy it also counts how the atoms share the space.", "Our own script averages the atoms' charges, and gives any maximum of the density on a bond between two like atoms of a non-metal or metalloid to those atoms.", "Electrons between the atoms, as in an electride, count as an atom's unless the density has a maximum there.", "The remaining notes are on the crystal's structure and ground state.", "r²SCAN can give a metal moments that are too large, or that the real one lacks, and can choose the wrong order."], "values": {"mean_charges_e": {"Zr": 1.71, "Co": 0.16, "Ru": -0.56, "B": -0.39}, "charges_of_unlike_sites_e": {"Ru1": -0.5, "Ru2": -0.57}, "mean_basin_volumes_Å3": {"Zr": 12.1, "Co": 11.6, "Ru": 16.1, "B": 7.7}}, "structure": {"cell": {"a": 9.276, "c": 3.063}, "sites": [["Zr", "4g", 0.1755, 0.6755, 0], ["Co", "2a", 0, 0, 0], ["Ru", "2c", 0, 0.5, 0.5], ["Ru", "8j", 0.0714, 0.2136, 0.5], ["B", "4g", 0.3755, 0.8755, 0]], "relaxed_in": "r²SCAN", "starting_structure": "a calculated one from the Alexandria database"}, "ground_state": {"method": "r²SCAN", "program": "our DFT code", "energy_above_hull_meV_per_atom": 0, "magnetic_order": "ferromagnetic"}, "run_times": {"this_property": ["Our DFT code, r²SCAN single point with Bader charges (20 atoms, 324 k-points, spin-polarised): 54 s on 16 vCPUs (AMD EPYC)."]}}